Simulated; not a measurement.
{"formula": "CaZn2Sb2", "space_group": "P-3m1", "property": "point defect", "of": {"defect": "Zn vacancy"}, "method": {"name": "HSE06 supercell at one k-point, with the atoms held where r²SCAN+rVV10 left them after a search in PBEsol, and corrected for its size", "program": "VASP 6.6.1, with our DFT code for the band gap and the permittivities, and pydefect 0.10.1 for the correction"}, "notes": ["At a charge of 0 or above, the vacancy's holes can bond the anions around it in many ways. So further starting structures brought those anions together, or moved one towards the empty site. The most promising new structures, if any, were also relaxed in r²SCAN+rVV10, and count where it finds them clearly lower. A still lower one isn't ruled out.", "A shallow level's depth isn't the hybrid's own, since the model takes its mass and permittivity from the study in r²SCAN.", "The remaining notes are on the crystal's structure and ground state.", "With spin–orbit coupling a gap in r²SCAN+rVV10 is usually too narrow, so it needn't be nearer the real one than the gap without."], "caution": "Some of these results are doubtful; see the notes after them.", "values": {"host_band_gap_eV": 0.5, "stable_charges": [0, -1, -2], "transition_levels": [{"charges": "0/-1", "above_valence_band_eV": 0.0, "below_conduction_band_eV": 0.5, "kind": "shallow acceptor"}, {"charges": "-1/-2", "above_valence_band_eV": 0.04, "below_conduction_band_eV": 0.47, "kind": "shallow acceptor"}]}, "structure": {"cell": {"a": 4.42, "c": 7.413}, "sites": [["Ca", "1a", 0, 0, 0], ["Zn", "2d", "1/3", "2/3", 0.3684], ["Sb", "2d", "1/3", "2/3", 0.7422]], "relaxed_in": "r²SCAN+rVV10", "starting_structure": "a measured one from the Crystallography Open Database"}, "ground_state": {"method": "r²SCAN+rVV10", "program": "our DFT code", "energy_above_hull_meV_per_atom": 0, "magnetic_order": "none"}, "notes_on_the_results": {"notes": ["Charges from +2 to −2 were calculated, in a supercell of 50 atoms whose images lie 10.7 Å apart. There, at one mean-value k-point, away from Γ, VASP relaxed 17 defect structures with PBEsol, and then, with r²SCAN+rVV10, the best at each charge that the defect held. A relaxation stops, often at its first step in the second functional, once it is predicted to gain under 4 meV more in the first or 8 meV in the second, and that gain is counted. One that runs out of steps may have up to 50 meV left. The size correction (after Kumagai and Oba) uses a static permittivity of 19 to 22 by axis, from our DFT code's perturbation theory with r²SCAN. That functional gives this crystal a direct gap of only 0.16 eV, so the permittivity is a rough one, from a coarse k-mesh that avoids the points of high symmetry.", "VASP then ran HSE06 on two of the defect's structures and on the perfect cell, with the atoms held. Those are the states that were stable in r²SCAN or might become so, and the hybrid hasn't tested any other charge. The valence-band top is the perfect cell's highest level, moved by r²SCAN's step from its k-point to the true top, and the gap of 0.5 eV is HSE06's by our DFT code. Spin–orbit coupling is left out, and may narrow that gap by up to a few tenths of an eV.", "As the Fermi level rises through the gap, the defect's charge goes from 0 to −1, then −2. (0/−1) is shallow: no deeper state of its hole was found, and a hydrogen-like model with a calculated band mass of 0.27 free-electron masses binds it by under 0.01 eV. (−1/−2) is shallow: no deeper state of its hole was found, and a hydrogen-like model with a calculated band mass of 0.27 free-electron masses binds it by roughly 0.038 eV. No positive state was found to be stable in the gap.", "Counting from the valence-band top, the study from r²SCAN+rVV10's energies, in the same gap, has (0/−1) shallow, under 0.01 eV from the valence-band top by a hydrogen-like model; (−1/−2) shallow, about 0.038 eV from the valence-band top by a hydrogen-like model.", "At a charge of −2, its 4 nearest Sb (at first 2.68 to 2.77 Å away) move by up to 0.1 Å outwards and 0.1 Å inwards, and its 3 nearest Zn (at first 3.21 Å away) move about 0.15 Å inwards.", "In HSE06 some of the charge is in a band at a charge of −1, so that state is left out.", "These further numbers aren't settled. A state at a charge of −1 isn't counted, since some of the charge is in a band. If it is counted, then by HSE06's own states, at −1 and −2, (−1/−2) lies 0.04 eV above the valence-band top. The energy of so spread a hole depends on the cell. At its one k-point, the perfect crystal's highest filled level lies 0.37 eV below the valence-band top, and the hole gains up to 0.10 eV by exchange with itself.", "The remaining notes are on the crystal's structure and ground state.", "In r²SCAN+rVV10, a gap as narrow as this crystal's is often half the real one, or less."], "on_the_method": {"known_error": "This sort of defect wasn't checked systematically, but donors' levels deeper than 0.1 eV were 0.3 eV from measured ones on average, and anion vacancies' 0.5 eV."}}, "run_times": {"this_property": ["Our DFT code, r²SCAN single point, 2 runs (5 atoms): 6 s (75 k-points) and 7 s (375 k-points) on 4 vCPUs (AMD EPYC).", "Our DFT code, r²SCAN single point with band energies, 3 runs (5 atoms, 240 k-points): from 7 s (bands at 3 k-points) to 18 s (bands at 139 k-points) on 4 vCPUs, summing to 33 s.", "Our DFT code, HSE06 single point (5 atoms, 144 k-points): 20 s on 16 vCPUs (AMD EPYC).", "Our DFT code, HSE06 single point with band energies (5 atoms, 144 k-points, bands at 4 k-points): 43 s on 16 vCPUs (AMD EPYC).", "Our DFT code, r²SCAN single point with band energies (5 atoms, 196 k-points, bands at 4 k-points): 7 s on 4 vCPUs (AMD EPYC).", "Our DFT code, r²SCAN DFPT permittivity and Born charges with their ground state (5 atoms, 75 k-points): 2.3 min on 4 vCPUs (AMD EPYC).", "Our DFT code, r²SCAN DFPT Γ-point phonons with their ground state (5 atoms, 75 k-points): 4.5 min on 4 vCPUs (AMD EPYC).", "pydefect, finite-size charge corrections, 11 runs: 2 s each on 4 vCPUs, summing to 22 s.", "Its runs, timed or not, include those on the perfect crystal, and the semilocal search for the defect's structures."]}}